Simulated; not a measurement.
{"formula": "Zr2TiAuN", "space_group": "P4/mmm", "property": "magnetic ground state among collinear orders", "method": {"name": "r²SCAN", "program": "dft", "known_error": "On metals with no moment on V to Ni or in an f shell in our tests, it told rightly whether a magnet has a net moment or is an antiferromagnet in 4 of 7, gave moments to 7 of 18 that have no magnetic order, and made weak magnets' moments several times too large. Its competing phases and elements may have used any of our builds. Put on one zero, their energies agreed within 0.13 meV per atom in nine of ten, but about one magnetic run in fifty ended in another state."}, "notes": ["The moments are spins alone, and a site's is that within a sphere whose radius is about 0.4 of its atom's shortest bond.", "The values with spin–orbit coupling rest on a further run, with no atom moved and the spins started along c. All the others leave it out.", "r²SCAN can give a metal moments that are too large, or that the real one lacks, and can choose the wrong order."], "caution": "Some of these results are doubtful; see the notes after them.", "values": {"magnetic_order": "antiferromagnetic", "kind_of_order_is_decided_in_this_method": true, "net_moment_μB_per_formula_unit": 0.0, "site_moments_μB": {"Zr": [0.05, -0.05, 0.0], "Ti": [0.49, -0.49]}, "with_spin_orbit": {"sizes_of_spin_moments_μB": {"Ti": 0.48}}, "without_it_on_the_same_k_points": {"sizes_of_spin_moments_μB": {"Ti": 0.47}}, "list_of_orders": [{"order": "the ground state's order (spins opposed in none of the Ti–Ti pairs at 4.10 Å and half at 4.48 Å)", "energy_meV_per_magnetic_atom": -5.9}, {"order": "spins opposed in half of the Ti–Ti pairs at 4.10 Å and 3/4 at 4.48 Å", "energy_meV_per_magnetic_atom": -0.9}, {"order": "parallel spins", "energy_meV_per_magnetic_atom": 0}, {"order": "spins opposed in all of the Ti–Ti pairs at 4.10 Å and all at 4.48 Å", "energy_meV_per_magnetic_atom": 10.0}]}, "structure": {"cell": {"a": 4.478, "c": 4.094}, "sites": [["Zr", "2e", 0, 0.5, 0.5], ["Ti", "1a", 0, 0, 0], ["Au", "1c", 0.5, 0.5, 0], ["N", "1b", 0, 0, 0.5]], "relaxed_in": "r²SCAN", "starting_structure": "a calculated one from the Alexandria database"}, "ground_state": {"method": "r²SCAN", "program": "dft", "energy_above_hull_meV_per_atom": 35}, "notes_on_the_results": {"notes": ["By their coarse meshes of k-points, the list's energies can be several meV off.", "Spins are parallel out to 4.09 Å, and opposed in half of the Ti–Ti pairs at 4.48 Å and in half at 6.07 Å. The spins form alternating (100) layers, 4.5 Å apart. The pairs that N bridges at over 140° are Ti–N–Ti at 4.09 Å (180°), all parallel.", "This is the lowest state found from eight collinear starts. The list's distances and energies, per Ti, are from rougher runs with fewer k-points, on the structure relaxed from parallel spins. With the two compared states relaxed and with the full k-points, this state lies 9.6 meV per Ti below parallel spins. The list leaves out further states, from +10.2 up."]}}